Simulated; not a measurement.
{"formula": "In2Te2Se", "space_group": "Cc", "property": "point defect", "of": {"defect": "N on Te's site", "site": ["Te", "4a", 0.1494, 0.2773, 0.9034]}, "method": {"name": "r²SCAN+rVV10 supercell at one k-point, searched from several starting structures in PBEsol, corrected for its size, and set against HSE06's band edges", "program": "VASP 6.6.1, with our DFT code for the band edges and the permittivity, and pydefect 0.10.1 for the correction", "known_error": "Twenty-four acceptors' levels were 0.26 eV from measured ones on average, and mostly too deep, and localised holes were up to 0.8 eV too deep; formation energies were 0.5 eV off for Schottky and Frenkel pairs, nearly all in halides, and a like calculation of neutral oxygen vacancies was 0.8 eV off."}, "notes": ["N₂ is taken as no richer than at 1000 K and 1 bar, and all else is at 0 K.", "Only the nearest neighbours are listed, so longer bonds may be left out.", "The remaining notes are on the crystal's structure and ground state.", "The gap in r²SCAN+rVV10 is typically 20 to 30% too narrow, by our tests.", "With spin–orbit coupling a gap in r²SCAN+rVV10 is usually too narrow, so it needn't be nearer the real one than the gap without."], "caution": "Some of these results are doubtful; see the notes after them.", "structure": {"cell": {"a": 7.445, "b": 12.829, "c": 7.536, "beta": 109.44}, "sites": [["In", "4a", 0, 0.0895, 0], ["In", "4a", 0.046, 0.2575, 0.5094], ["Te", "4a", 0.1494, 0.2773, 0.9034], ["Te", "4a", 0.1939, 0.076, 0.3937], ["Se", "4a", 0.1397, 0.4185, 0.3629]], "relaxed_in": "r²SCAN+rVV10", "starting_structure": "a calculated one, made by putting other elements into a structure from the Materials Project or the Crystallography Open Database and relaxing it with the learned potential PET-OMat"}, "values": {"host_band_gap_eV": 1.69, "stable_charges": [0, -1], "further_charges_may_be_stable": true, "transition_levels": [{"charges": "0/-1", "above_valence_band_eV": 0.23, "below_conduction_band_eV": 1.45, "kind": "hole localised at the defect"}], "formation_energy_with_fermi_level_at_valence_band_top_eV": {"0": 3.36, "-1": 3.6}, "formation_energy_with_fermi_level_in_mid_gap_eV": 2.75, "growth_for_these_energies": {"favours_the_defect": "most", "chemical_potentials_from_elements_at_0_K_eV": {"N": -1.03, "Te": -0.28}, "in_equilibrium_with": ["the phases into which the crystal would decompose, in its place", "N₂ gas at 1000 K and 1 bar", "solid In₂Te₃ from our own calculations", "solid In₇Te₁₀ from the Materials Project"]}, "unpaired_electrons": {"0": 1, "-1": 0}, "capture_of_a_carrier": {"charge_before": 0, "captures": "electron", "zero_phonon_line_eV": 1.45, "relaxation_energy_eV": 0.31, "mean_phonon_energy_meV": 21, "huang_rhys_factor": 15.0, "classical_barrier_to_nonradiative_capture_eV": 1.04, "emission_peak_if_radiative_eV": 1.14, "emission_width_at_300_K_eV": 0.31}}, "ground_state": {"method": "r²SCAN+rVV10", "program": "our DFT code", "energy_above_hull_meV_per_atom": 11, "magnetic_order": "none"}, "notes_on_the_results": {"notes": ["Charges from +1 to −1 were calculated, in a supercell of 50 atoms whose images lie 12.2 Å apart. There, at one mean-value k-point, away from Γ, VASP relaxed nine defect structures with PBEsol, and then, with r²SCAN+rVV10, the best at each charge that the defect held. A relaxation stops, often at its first step in the second functional, once it is predicted to gain under 4 meV more in the first or 8 meV in the second, and that gain is counted. One that runs out of steps may have up to 50 meV left. The size correction (after Kumagai and Oba) uses a static permittivity of 10.8 to 15.1 by axis. Of two sites it is on the one that is lowest at a charge of −1, by 0.02 eV in PBEsol. Its other charges were started only there, and on another site its levels may differ.", "Aligned by the mean electrostatic potential, HSE06's valence-band top lies 0.24 eV below r²SCAN+rVV10's, and its conduction-band bottom 0.16 eV above r²SCAN+rVV10's, whose gap is 1.28 eV with the supercell's settings. These values leave out spin–orbit coupling, which narrows the ground state's gap by 0.17 eV. Unless it is said below, a deep level stays put while those edges move, so its depth changes by that edge's shift.", "At the level (0/−1) the hole is localised on a single N (one with 3 In neighbours). Its energy is taken from the orbital that it empties, in the distorted cell with that orbital filled, since r²SCAN would spread it out, and moves with the valence-band top from r²SCAN to HSE06. It isn't known whether the defect can turn positive, since no starting structure put a second hole into the first one's distortion.", "At a charge of −1, it has 3 In at 2.11 Å, where Te had 3 In at 2.82 to 2.85 Å, and lies 0.7 Å off the site. At a charge of 0 the defect has the localised hole. 61% of its orbital is on one N, with 6% on one Te nearby. The N's 3 bonds to In, of 2.11 Å, lengthen by 0.06 Å. The N moves 0.20 Å relative to those neighbours.", "These energies put the crystal 11 meV per atom above its competing phases of other formulas, which is within the functional's error, so it is taken as level with them, which narrows the chemical potentials' range or fixes them.", "At a charge of 0 the defect can capture an electron from the conduction-band bottom, which frees 1.45 eV. The atoms then move, by 3.6 amu^½ Å in mass-weighted distance, and give 0.31 eV to phonons, so the emission peaks at 1.14 eV. Of that relaxation, 0.07 eV is the correction for the cell's size, mostly for the ions' polarisation beyond it. The motion and its forces are only those within the cell. By the forces that set off that motion, the phonons' mean energy is 21 meV, and so the Huang–Rhys factor is 15. That makes the band 0.19 eV wide at half its height in the cold, and 0.31 eV at 300 K. The two states' parabolas cross 1.0 eV up, which is the classical barrier to capture without light. Any error in HSE06's gap passes into these energies. Stiff modes rule the phonons' mean energy, so the Huang–Rhys factor is a lower bound. In our tests in GaN, this method's emission peaks were 0.15 to 0.9 eV too low."]}, "run_times": {"this_property": ["Our DFT code, r²SCAN single point, 2 runs (10 atoms): 18 s (3×3×3 k-mesh) and 29 s (5×5×5 k-mesh) on 4 vCPUs.", "Our DFT code, r²SCAN single point with band energies, 3 runs (10 atoms): from 8 s (3×3×3 k-mesh, bands at 5 k-points) to 52 s (3×3×3 k-mesh, bands at 76 k-points) on 4 vCPUs, summing to 79 s.", "Our DFT code, HSE06 single point with band energies (10 atoms, 60 k-points, bands at 3 k-points): 2.7 min on 32 vCPUs (Intel Xeon).", "Our DFT code, r²SCAN DFPT Γ-point phonons, permittivity and Born charges with their ground state (10 atoms, 84 k-points, 135-point k-mesh for the density and further k-points of its own for the field's response): 7.0 min on 4 vCPUs (AMD EPYC).", "pydefect, finite-size charge corrections, 15 runs: 2 to 3 s each on 4 vCPUs (AMD EPYC), summing to 37 s.", "Its runs, timed or not, include those on the perfect crystal, and any on an element, but not those behind its hull of competing phases."]}}